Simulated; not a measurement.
{"formula": "C2H10As2N2O4", "space_group": "C2/c", "property": "band gap under pressure", "method": {"name": "r²SCAN+rVV10, from cells of slightly less and more volume with the shape and atoms relaxed, at 0 K", "program": "dft", "known_error": "In our tests of r²SCAN on nine mostly stiff crystals without moments, the gap's dE/d ln V was on average 1.0 eV from the measured one and its dE/dP 7 meV per GPa, though a soft crystal's error per GPa can be many times that."}, "notes": ["Its molecules, chains or layers are only weakly bound to one another, so the modulus, and any slope per GPa, is rough.", "The remaining notes are on the crystal's structure and ground state.", "The gap in r²SCAN+rVV10 is typically 20 to 30% too narrow, by our tests."], "caution": "Some of these results are doubtful; see the notes after them.", "values": {"gap_slope_with_pressure_meV_per_GPa": -15.7, "gap_slope_with_log_volume_eV": 0.3, "least_direct_gap_slope_with_log_volume_eV": -0.01, "hydrostatic_bulk_modulus_GPa": 19.1}, "structure": {"cell": {"a": 17.807, "b": 4.656, "c": 12.819, "beta": 133.5}, "sites": [["C", "8f", 0.0412, 0.0017, 0.2473], ["H", "8f", 0.034, 0.1871, 0.6904], ["H", "8f", 0.0343, 0.193, 0.1918], ["H", "8f", 0.1514, 0.1834, 0.451], ["H", "8f", 0.1517, 0.1881, 0.9489], ["H", "8f", 0.2048, 0.0024, 0.401], ["As", "8f", 0.1661, 0.4746, 0.1547], ["O", "8f", 0.1612, 0.4979, 0.5163], ["O", "8f", 0.2008, 0.0973, 0.1981], ["N", "8f", 0.1438, -0.0003, 0.3956]], "relaxed_in": "r²SCAN+rVV10", "starting_structure": "a measured one from the Crystallography Open Database"}, "ground_state": {"method": "r²SCAN+rVV10", "program": "dft", "energy_above_hull_meV_per_atom": 93, "band_gap_eV": 3.88, "magnetic_order": "none"}, "notes_on_the_results": {"notes": ["With 2% less and more volume (steps of 0.02 in ln V), and the shape and atoms relaxed, the pressure changes by +0.39 and −0.37 GPa, which is a bulk modulus of 19.1 GPa. Each 1% of volume changes a by 0.30%, b by 0.19% and c by 0.57%, and the angles too.", "The r²SCAN+rVV10 gap changes by −6 meV when squeezed and by +6 meV when stretched, so dE/d ln V is 0.30 eV and dE/dP is −15.7 meV per GPa.", "The least direct gap changes by +1 meV when squeezed and by 0 meV when stretched, so its dE/d ln V is −0.01 eV and its dE/dP is 0.4 meV per GPa.", "A slope of under 1 eV in the volume is within the method's error, so even its sign is unsure."]}, "run_times": {"this_property": ["r²SCAN+rVV10 relaxation in a fixed cell, 9 runs (40 atoms, 120 k-points): from 15 s (1 step) to 38 s (6 steps) on 16 vCPUs (AMD EPYC), summing to 4.2 min.", "r²SCAN+rVV10 single point with band energies, 3 runs (40 atoms, 24 k-points): from 11 s (bands at 40 k-points) to 11 s (bands at 26 k-points) on 16 vCPUs (AMD EPYC), summing to 33 s.", "Together these used 75 vCPU-minutes."]}}